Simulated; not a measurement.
{"formula": "MnS2", "space_group": "Pnnm", "property": "surface energy and work function", "of": {"face": "(0 1 0)", "termination": "S, with Mn at 0.78 Å beneath it as cut"}, "method": {"name": "r²SCAN on a slab", "program": "dft", "known_error": "In our r²SCAN tests on four faces of Fe and Ni, work functions were 0.25 to 1.0 eV too low, and Fe's mean surface energy matched measurement; other magnets' are untested."}, "notes": ["The slab was started in the crystal's magnetic order, and no other was tried at the face.", "The surface stress is rough: in our test on one face of a metal, it went from 0.8 to 1.9 N/m with the mesh and the thickness.", "The moments are sizes, for each element's outermost atoms, however deep those lie. Each is within a sphere whose radius is about 0.4 of its atom's shortest bond, so a change in that bond at the face changes the value by that alone.", "The cut breaks 11.4 Mn–S (2.46 Å) bonds per nm², for the two new faces together.", "The slab is bare and stoichiometric. A learned potential (PET-OMat) chose its cut and starting positions, from which r²SCAN relaxed it. A reconstruction may have been missed, and no other thickness was tried.", "The remaining notes are on the crystal's structure and ground state.", "Without a U, r²SCAN can turn an insulating sulfide or selenide with moments into a metal, as r²SCAN did GaV₄S₈ in our tests, though most such metals had no gap in HSE06 either.", "r²SCAN can give a metal moments that are too large, or that the real one lacks, and can choose the wrong order.", "r²SCAN's large moments on Mn made several metals' volumes over 5% too large in our tests."], "caution": "Some of these results are doubtful; see the notes after them.", "structure": {"cell": {"a": 5.058, "b": 5.938, "c": 3.481}, "sites": [["Mn", "2a", 0, 0, 0], ["S", "4g", 0.2229, 0.3685, 0]], "relaxed_in": "r²SCAN", "starting_structure": "a calculated one from the Materials Project", "slab": {"atoms": 12, "thickness_A": 11.9, "surface_cell": {"a": 3.48, "b": 5.06, "gamma": 90.0}}}, "values": {"surface_energy_J_per_m2": 0.34, "work_function_eV": 5.86, "tensile_surface_stress_averaged_over_directions_N_per_m": 0.9, "outer_atoms_move_out_from_slab_middle_A": {"S": 0.13}, "moment_within_spheres_of_topmost_atoms_μB": {"Mn": 3.41}, "their_moment_within_spheres_in_the_crystal_μB": {"Mn": 3.49}}, "ground_state": {"method": "r²SCAN", "program": "dft", "energy_above_hull_meV_per_atom": 160, "magnetic_order": "ferromagnetic"}, "notes_on_the_results": {"notes": ["The atoms of so soft a crystal can stay where the learned potential left them, with forces under the limit, so the outer atoms' moves are unsure.", "The remaining notes are on the crystal's structure and ground state.", "The crystal lies 160 meV per atom above another structure of this formula, one built by analogy with a form of VS₂, in space group P-3m1."]}, "run_times": {"this_property": ["The learned potential PET-OMat, first guess at the structure, which DFT may not use (6 atoms): 10 s on 4 vCPUs (AMD EPYC).", "The learned potential PET-OMat, screening and relaxations of candidate slabs, 4 runs (at most 96 atoms): from 22 s (1 face) to 3.1 min (14 faces) on 16 vCPUs, summing to 4.4 min.", "r²SCAN relaxation in a fixed cell, 3 runs (spin-polarised, cell with vacuum): from 30 s (12 atoms, 88 k-points, 6 steps) to 51 s (24 atoms, 42 k-points, 7 steps) on 16 vCPUs (AMD EPYC), summing to 2.0 min.", "r²SCAN single point, 6 runs (spin-polarised): from 15 s (12 atoms, 176 k-points, cell with vacuum) to 53 s (18 atoms, 160 k-points, cell with vacuum) on 16 vCPUs (AMD EPYC), summing to 2.9 min.", "Together these used 2.5 vCPU-hours.", "These runs were for 3 cuts of its faces together."]}}